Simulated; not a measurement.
{"formula": "Sc2Ni12P7", "space_group": "P-6", "property": "plasma frequency and Fermi velocity", "method": {"name": "r²SCAN", "program": "The DFT code and BoltzTraP2 26.3.1", "known_error": "In our tests on 28 metals, its plasma frequencies missed the measured ones by 13% in the median and were mostly too high, most of all in the magnets Fe and FeSn, at 1.7 and 2.6 times the measured."}, "notes": ["BoltzTraP2 interpolated the bands from 280 irreducible k-points. The sums over the Fermi surface are at 300 K, without spin–orbit coupling. The plasma frequency is Drude's, unscreened. All electrons are taken to have one mean free path λ, which isn't calculated. Correlations that make electrons heavier are left out."], "values": {"plasma_frequency_eV": 1.8, "rms_fermi_velocity_1e5_m_per_s": 1.7, "resistivity_times_mean_free_path_1e-16_ohm_m2": 28.8, "lowest_plasma_frequency_eV": 1.13, "highest_plasma_frequency_eV": 2.67, "resistivity_times_mean_free_path_along_best_axis_1e-16_ohm_m2": 14.2, "resistivity_times_mean_free_path_along_worst_axis_1e-16_ohm_m2": 59.5}, "structure": {"cell": {"a": 8.92, "c": 3.574}, "sites": [["Sc", "1a", 0, 0, 0], ["Sc", "1d", "1/3", "2/3", 0.5], ["Ni", "3j", 0.1021, 0.3965, 0], ["Ni", "3j", 0.3908, 0.2122, 0], ["Ni", "3k", 0.0498, 0.7677, 0.5], ["Ni", "3k", 0.5411, 0.1138, 0.5], ["P", "1e", "2/3", "1/3", 0], ["P", "3j", 0.0793, 0.6281, 0], ["P", "3k", 0.2557, 0.0399, 0.5]], "relaxed_in": "r²SCAN", "starting_structure": "a measured one from the Crystallography Open Database"}, "ground_state": {"method": "r²SCAN", "program": "dft", "energy_above_hull_meV_per_atom": 0, "magnetic_order": "none"}, "notes_on_the_results": {"notes": ["The plasma frequency is 1.13 eV in the ab plane and 2.67 along c, with a root mean square of 1.80.", "The resistivity times λ is 59.5 × 10⁻¹⁶ Ω m² in the ab plane and 14.2 along c, with a harmonic mean of 28.8."]}, "run_times": {"this_property": ["r²SCAN single point with band energies, 5 runs (21 atoms, 275 k-points): from 14 s (bands at 42 k-points) to 66 s (bands at 320 k-points) on 16 vCPUs (AMD EPYC), summing to 3.7 min.", "BoltzTraP2, band interpolation and Boltzmann transport, 3 runs (21 atoms, 8 bands): from 3 s (42 irreducible k-points) to 4 s (280 irreducible k-points) on 4 vCPUs (Intel Xeon), summing to 10 s.", "Together these used 59 vCPU-minutes."]}}